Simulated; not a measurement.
{"formula": "Ag2SnGeSe4", "space_group": "Pmn2_1", "property": "orbital make-up of the electronic states", "method": {"name": "r²SCAN+rVV10, with Löwdin's projections of the states", "program": "our DFT code", "known_error": "In our tests on 61 crystals, our DFT code and VASP agreed within 0.05 eV on a centre and 1 point on a share nine times in ten, but another choice of orbitals often changes a share by 10 to 60% of itself, and typically moves a centre by 0.1 eV, or by 0.3 for an early metal's d and 0.7 for a metal's p."}, "notes": ["Our DFT code projects the states on free atoms' orbitals, made orthogonal by Löwdin's method, and our own script averages over energy, so counts and shares are approximate.", "A shell's centre is the mean energy of the middle 80% of its filled states, over all its element's atoms, and its marks are the means around their 10% and 90% points. Its count includes its share of the bonds, so a formally empty shell has one too.", "Energies are from the valence-band top, and states are counted down to −12 eV, or −17 for Sn 5s, Sn 5p, Ge 4s, Ge 4p and Se 4p. A shell may have gaps between its marks, so its centre is a mean and needn't be a level. Weight in a distant band can pull a mark far out, and the centre too.", "The shares of the highest filled and the lowest empty state are means over any states that are degenerate with them. Those within 0.3 eV can differ, since a flatter band nearby can outweigh that state.", "The rest of the states lies in shells that aren't named, such as most elements' outer s, or in no orbital, as between the atoms. Most metals' empty p shells aren't projected on, so their neighbours' counts and shares take in part of that weight.", "These states are calculated without spin–orbit coupling, which would split Se 4p and Sn 5p.", "The remaining notes are on the crystal's structure and ground state.", "r²SCAN+rVV10 puts Cu's and Ag's filled d levels too high, so such a compound's gap is typically 0.6 to 1.1 eV too narrow, and can close."], "structure": {"cell": {"a": 9.59, "b": 6.735, "c": 6.461}, "sites": [["Ag", "4b", 0.2456, 0.2037, 0], ["Sn", "2a", 0, 0.7373, 0.0349], ["Ge", "2a", 0, 0.3411, 0.4972], ["Se", "2a", 0, 0.3424, 0.1245], ["Se", "2a", 0, 0.6772, 0.6116], ["Se", "4b", 0.2096, 0.186, 0.5951]], "relaxed_in": "r²SCAN+rVV10", "starting_structure": "a calculated one from the Alexandria database"}, "values": {"filled_shells": {"Ag 4d": {"electrons_per_atom": 9.9, "centre_eV": -3.37, "lower_mark_eV": -4.4, "upper_mark_eV": -1.7}, "Sn 5s": {"electrons_per_atom": 1.8, "centre_eV": -5.84, "lower_mark_eV": -9.6, "upper_mark_eV": -0.8}, "Sn 5p": {"electrons_per_atom": 1.8, "centre_eV": null, "lower_mark_eV": null, "upper_mark_eV": -0.7}, "Ge 4s": {"electrons_per_atom": 1.3, "centre_eV": -9.89, "lower_mark_eV": -14.4, "upper_mark_eV": -5.5}, "Ge 4p": {"electrons_per_atom": 2.3, "centre_eV": null, "lower_mark_eV": null, "upper_mark_eV": -1.7}, "Se 4p": {"electrons_per_atom": 4.6, "centre_eV": -2.93, "lower_mark_eV": -5.9, "upper_mark_eV": -0.7}}, "shares_within_0.3_eV_of_the_valence_band_top_percent": {"Se 4p": 62, "Sn 5p": 11, "Ag 4d": 11, "Sn 5s": 10, "Ge 4p": 3, "the rest": 3}, "shares_within_0.3_eV_of_the_conduction_band_bottom_percent": {"Se 4p": 37, "Sn 5p": 24, "Ge 4s": 19, "Ge 4p": 4, "Ag 4d": 2, "Sn 5s": 2, "the rest": 12}, "shares_of_the_highest_filled_state_percent": {"Se 4p": 60, "Sn 5s": 15, "Sn 5p": 14, "Ag 4d": 5, "Ge 4p": 2, "the rest": 3}, "shares_of_the_lowest_empty_state_percent": {"Se 4p": 36, "Sn 5p": 23, "Ge 4s": 22, "Ge 4p": 4, "Ag 4d": 2, "the rest": 13}}, "ground_state": {"method": "r²SCAN+rVV10", "program": "our DFT code", "energy_above_hull_meV_per_atom": 37, "magnetic_order": "none"}, "notes_on_the_results": {"notes": ["Part of Sn 5p lies far down, among the s bands, which pull its lower mark down to −11.9 eV, and can pull its centre too, which comes out at −3.84 eV, so neither is given as a value.", "Part of Ge 4p lies far down, among the s bands, which pull its lower mark down to −13.3 eV, and can pull its centre too, which comes out at −5.85 eV, so neither is given as a value."]}, "run_times": {"this_property": ["Our DFT code, r²SCAN+rVV10 single point with density of states (16 atoms, 48 k-points, 486-point k-mesh for the density of states): 2.3 min on 16 vCPUs (Intel Xeon)."]}}